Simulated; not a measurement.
{"formula": "AcCrOsO6", "space_group": "P312", "property": "plasma frequency and Fermi velocity", "method": {"name": "r²SCAN+U (U = 1 eV on Cr)", "program": "The DFT code and BoltzTraP2 26.3.1", "known_error": "In our tests on 28 metals, its plasma frequencies missed the measured ones by 13% in the median and were mostly too high, most of all in the magnets Fe and FeSn, at 1.7 and 2.6 times the measured."}, "notes": ["BoltzTraP2 interpolated the bands from 666 irreducible k-points. The sums over the Fermi surface are at 300 K, without spin–orbit coupling, averaged over magnetic domains. The plasma frequency is Drude's, unscreened. All electrons are taken to have one mean free path λ, which isn't calculated. Correlations that make electrons heavier are left out.", "These figures depend on the U, and this method can leave a real Mott insulator metallic.", "These are the figures of the magnetic order that is given, and can change much with that order.", "The remaining notes are on the crystal's structure and ground state.", "The magnetic orders were compared without spin–orbit coupling, which is strong on Os, and can change which is lowest.", "r²SCAN+U can choose the wrong magnetic order, or give one to a crystal that really has none."], "caution": "Some of these results are doubtful; see the notes after them.", "structure": {"cell": {"a": 5.184, "c": 5.317}, "sites": [["Cr", "1a", 0, 0, 0], ["Ac", "1d", "1/3", "2/3", 0.5], ["Os", "1e", "2/3", "1/3", 0], ["O", "6l", 0.3394, 0.0497, 0.7977]], "relaxed_in": "r²SCAN+U (U = 1 eV on Cr)", "starting_structure": "a calculated one from the Alexandria database"}, "values": {"plasma_frequency_eV": 0.23, "rms_fermi_velocity_1e5_m_per_s": 0.79, "resistivity_times_mean_free_path_1e-16_ohm_m2": 802, "lowest_plasma_frequency_eV": 0.21, "highest_plasma_frequency_eV": 0.26, "resistivity_times_mean_free_path_along_best_axis_1e-16_ohm_m2": 626, "resistivity_times_mean_free_path_along_worst_axis_1e-16_ohm_m2": 933}, "ground_state": {"method": "r²SCAN+U", "program": "dft", "energy_above_hull_meV_per_atom": 19, "magnetic_order": "antiferromagnetic"}, "notes_on_the_results": {"notes": ["The plasma frequency is 0.21 eV in the ab plane and 0.26 along c, with a root mean square of 0.23. On their own k-mesh, these sums have 0.043 states per eV and atom at the Fermi level.", "The resistivity times λ is 933 × 10⁻¹⁶ Ω m² in the ab plane and 626 along c, with a harmonic mean of 802.", "A plasma frequency under 0.2 eV may be mostly the k-mesh's noise.", "In this method it has few carriers, whose number rests on a slight overlap of the bands, so these figures are only rough.", "The remaining notes are on the crystal's structure and ground state.", "In its magnetic order, a distortion strains the crystal by up to 1.8% and shifts atoms by up to 0.04 Å, which is averaged out in the structure that is given.", "The crystal comes out as a metal with its U, which suits insulators: a U favours moments, and an order of charges or orbitals that would open a gap can be missed."]}, "run_times": {"this_property": ["r²SCAN+U single point with band energies, 5 runs (18 atoms, 360 k-points, spin-polarised): from 2.9 min (bands at 257 k-points) to 8.1 min (bands at 666 k-points) on 16 vCPUs (Intel Xeon), summing to 26 min.", "BoltzTraP2, band interpolation and Boltzmann transport, 3 runs (18 atoms, 6 bands): from 3 s (100 irreducible k-points) to 5 s (666 irreducible k-points) on 4 vCPUs (AMD EPYC), summing to 11 s.", "Together these used 7.0 vCPU-hours."]}}